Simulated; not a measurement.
{"material": "amorphous SiO₂/largely crystalline HfO₂ with an oxide layer of 75% Zr and 25% Nb", "family": "dipole layers between amorphous silica and largely crystalline hafnia", "design": {"dopant": "Nb", "codopant": "Zr", "share": 75}, "added_cations_1e14_per_cm2": {"Nb": 1.81, "Zr": 5.44}, "method": "Learned potentials made this structure. NEP89 quenched the two films, and PET-MAD relaxed them, and then, with every mass set to 25 u, melted the middle of the stack at 5000 K, held it at 3200 K for 4.5 ps, cooled it to 1400 K in 9 ps and then to 100 K, and relaxed it. r²SCAN at 500 eV (PAW, Γ point, dipole correction) then relaxed it for up to 12 steps, towards 0.12 eV/Å. Atoms tagged 0 stayed where the potentials put them, and those tagged 2 moved as one body. The undoped stacks' and crystalline oxides' values were calculated beforehand in the DFT code, with the same PAW files. A threshold shift is the vacuum step of a blank, which is the same stack with a layer of HfO₂, less this stack's.", "check_against_measurements": "This method missed its check: for six elements, differences between mean shifts were 0.32 V off, where 0.25 was allowed and predicting no change gives 0.44. That supports a large change's direction, and not its size. The other quantities are unchecked. No measured shift was compared for Nb. No measured shift was compared for Zr.", "limits": "There is no silicon channel, gate metal or fixed charge, and the layer was put at the interface by hand. The potentials have no explicit long-range electrostatics. PET-MAD's energies favour large dipoles more than r²SCAN's do, so it probably exaggerates differences between layers. The slab's free faces can set its gap. The melt's height is fixed by an assumed volume for each oxide, which the added thickness mostly repeats.", "note": "This is one small glass. Its step scatters from glass to glass by 0.6 to 1.2 V, depending on the layer, so only the mean of many is a prediction. A state's shares are as the DFT code divides it among the atoms, and another division would give other shares.", "zero_of_the_shifts": "The blank only adds HfO₂ to HfO₂, which should shift nothing, yet its vacuum step lies 0.26 ± 0.05 V from that of the stack with no layer, for an unknown cause. So the zero of these shifts is unsure by about that much, and those from the blank were mostly more negative than the measured ones. This layer's mean shift is negative from the blank and positive from the stack with no layer, so the calculation doesn't show which way it moves a threshold.", "threshold_shift_of_all_cells_V": {"mean": -0.087, "standard_error": 0.065, "cells": 128, "mean_from_the_stack_with_no_layer": 0.178}, "r2SCAN": {"vacuum_step_hafnia_less_silica_eV": -1.507, "slab_gap_eV": 3.821, "highest_filled_state_shares": {"Si": 0.0, "O": 0.96, "Hf": 0.04, "Zr": 0.0, "Nb": 0.0}, "lowest_empty_state_shares": {"Si": 0.0, "O": 0.32, "Hf": 0.02, "Zr": 0.11, "Nb": 0.55}, "threshold_shift_V": -0.187, "largest_force_left_eV_per_angstrom": 0.1, "dopants": {"Nb": {"effective_coordination_number": 4.75, "oxygen_bond_angstrom": 1.933, "share_of_its_oxygens_on_Si": 0.18, "share_of_its_oxygens_on_Hf": 0.27}, "Zr": {"effective_coordination_number": 4.96, "oxygen_bond_angstrom": 2.071, "share_of_its_oxygens_on_Si": 0.42, "share_of_its_oxygens_on_Hf": 0.38}}, "Si_O_Si_bridges": 42, "oxygens_on_one_Si": 12, "O_O_bonds": 0}, "structure_from_the_learned_potentials": {"cell_angstrom": [10.5, 10.5, 29.0], "elements": "Si O O O O O Si O O O O O Si Si O Si O O O Si O O O Si O Si Si Si O O Si Si O Si Si Si O O O Si Si O Si O O Si O O O O O Si O Si O O O O Si O Si O Si O O O O O O O O O O O O O O O Hf Hf O O O O O Hf Hf Hf Hf O O O O O O O Hf O Hf Hf O Hf O Hf Hf O O O O O Hf O O O O O O Hf O O O Hf O O Hf Hf O Hf O O Hf O Hf Hf O Hf O O O O O O Hf Hf O Zr O O O O O Zr Zr Nb O O Zr Zr Nb O O O Zr O O O O O O", "tags": "1101111100111111100001001000011101100010000010000010101010100010111001111112221212212121112122112122222122211121121221121211111222122122111222111111111111111111111111111", "positions_angstrom": [[0.044, 2.122, 11.57], [9.568, 7.088, 14.267], [5.498, 1.942, 7.578], [2.9, 7.805, 12.076], [7.518, 9.618, 12.915], [3.682, 7.93, 9.643], [2.561, 6.833, 9.205], [1.719, 5.685, 13.152], [8.62, 5.064, 6.478], [3.021, 6.167, 7.784], [3.993, 1.562, 12.438], [6.07, 5.989, 10.827], [3.814, 8.697, 11.082], [5.83, 5.648, 12.41], [3.595, 7.29, 14.615], [8.597, 0.283, 13.336], [6.412, 7.031, 13.251], [2.45, 4.68, 5.575], [6.457, 4.384, 7.807], [3.416, 8.642, 6.039], [3.221, 0.674, 7.218], [8.068, 6.048, 9.081], [1.993, 8.897, 6.835], [6.089, 3.212, 6.756], [9.457, 9.947, 14.468], [8.752, 9.887, 7.1], [2.376, 6.126, 6.27], [6.188, 8.374, 7.59], [5.011, 3.895, 5.752], [3.763, 1.735, 9.712], [2.758, 6.197, 12.033], [3.107, 1.208, 11.119], [9.232, 0.253, 5.801], [6.768, 8.37, 12.283], [9.428, 8.419, 15.219], [0.744, 7.982, 7.362], [3.233, 3.182, 7.571], [9.786, 8.64, 7.273], [1.117, 7.543, 8.894], [7.53, 5.58, 7.594], [8.826, 3.444, 6.38], [0.48, 1.343, 7.418], [0.002, 1.269, 5.859], [3.533, 9.895, 5.009], [2.423, 5.805, 10.477], [3.462, 3.5, 5.972], [7.404, 2.807, 5.908], [4.726, 8.61, 6.972], [8.807, 0.345, 8.42], [3.287, 2.171, 5.065], [2.929, 3.363, 14.311], [3.953, 1.818, 8.12], [10.345, 3.56, 12.302], [2.821, 0.724, 5.612], [5.334, 8.811, 11.646], [9.991, 2.781, 5.452], [4.189, 5.539, 12.558], [9.069, 2.975, 7.922], [3.844, 8.635, 15.369], [6.768, 6.92, 7.172], [9.789, 1.638, 8.479], [0.836, 6.633, 6.432], [7.099, 6.97, 10.004], [7.237, 9.408, 6.926], [3.094, 10.11, 10.948], [10.133, 2.014, 9.992], [5.448, 5.17, 15.346], [3.229, 7.18, 5.358], [1.272, 0.677, 5.098], [7.839, 7.78, 11.193], [7.638, 1.484, 13.803], [6.343, 8.194, 9.194], [1.046, 5.323, 20.124], [9.032, 5.271, 20.313], [8.972, 0.092, 18.299], [10.097, 5.349, 23.942], [2.04, 5.355, 23.981], [7.608, 3.607, 22.173], [2.544, 1.931, 18.577], [0.892, 0.1, 23.562], [9.219, 3.664, 18.226], [10.134, 3.599, 21.984], [2.041, 8.849, 23.981], [9.022, 7.132, 18.494], [4.841, 5.361, 23.923], [10.369, 0.115, 19.831], [3.472, 8.854, 22.447], [10.491, 3.587, 19.89], [2.529, 5.337, 18.588], [3.777, 8.865, 20.311], [4.843, 1.86, 23.925], [1.029, 8.912, 20.061], [10.134, 7.101, 21.985], [4.883, 7.106, 21.964], [1.061, 1.805, 20.068], [6.66, 3.646, 18.454], [8.725, 5.357, 22.469], [6.343, 8.893, 19.777], [8.724, 1.857, 22.469], [0.892, 7.102, 23.564], [7.61, 7.109, 22.174], [6.133, 0.109, 23.556], [4.842, 8.858, 23.921], [2.495, 8.74, 18.601], [0.893, 3.601, 23.564], [2.354, 0.101, 22.163], [4.882, 3.604, 21.968], [1.272, 0.122, 18.164], [7.955, 5.421, 16.58], [3.79, 5.354, 20.297], [6.134, 3.608, 23.556], [0.379, 4.627, 15.466], [6.507, 7.002, 18.052], [7.282, 5.359, 23.986], [3.761, 1.817, 20.306], [2.356, 3.604, 22.166], [10.097, 8.857, 23.941], [7.909, 8.826, 18.443], [8.999, 1.899, 20.215], [2.043, 1.85, 23.981], [1.339, 7.078, 18.386], [6.134, 7.109, 23.553], [6.298, 5.46, 20.096], [3.818, 7.137, 18.394], [5.149, 7.127, 19.839], [7.788, 5.367, 18.664], [2.93, 1.349, 16.443], [3.473, 1.854, 22.449], [7.284, 1.86, 23.991], [7.606, 0.11, 22.175], [5.191, 3.632, 19.88], [7.281, 8.86, 23.987], [3.472, 5.356, 22.449], [5.197, 0.109, 19.914], [2.353, 7.104, 22.162], [8.724, 8.86, 22.467], [8.986, 8.921, 20.276], [1.346, 3.575, 18.3], [10.449, 1.886, 16.188], [4.881, 0.107, 21.968], [10.101, 1.851, 23.937], [10.132, 0.097, 21.982], [10.461, 7.098, 19.894], [7.719, 1.889, 18.504], [7.797, 2.496, 16.406], [6.595, 6.729, 16.022], [2.734, 9.123, 16.485], [5.276, 8.631, 16.213], [3.868, 3.539, 18.404], [1.641, 1.775, 11.456], [2.74, 5.362, 16.619], [6.824, 3.07, 14.59], [3.444, 5.273, 14.91], [9.548, 3.472, 16.253], [8.716, 3.956, 14.511], [6.317, 1.78, 20.032], [1.01, 0.09, 16.049], [4.848, 0.297, 16.547], [3.33, 1.599, 14.256], [8.045, 8.331, 16.133], [0.163, 8.764, 16.201], [1.707, 0.69, 14.236], [10.261, 5.142, 13.701], [5.188, 1.888, 15.254], [6.432, 0.307, 17.888], [9.678, 0.907, 12.291], [4.127, 10.08, 14.62], [3.893, 0.086, 18.393], [6.457, 4.294, 12.962]]}, "structure_after_r2SCAN": {"cell_angstrom": [10.5, 10.5, 29.0], "elements": "Si O O O O O Si O O O O O Si Si O Si O O O Si O O O Si O Si Si Si O O Si Si O Si Si Si O O O Si Si O Si O O Si O O O O O Si O Si O O O O Si O Si O Si O O O O O O O O O O O O O O O Hf Hf O O O O O Hf Hf Hf Hf O O O O O O O Hf O Hf Hf O Hf O Hf Hf O O O O O Hf O O O O O O Hf O O O Hf O O Hf Hf O Hf O O Hf O Hf Hf O Hf O O O O O O Hf Hf O Zr O O O O O Zr Zr Nb O O Zr Zr Nb O O O Zr O O O O O O", "tags": "1101111100111111100001001000011101100010000010000010101010100010111001111112221212212121112122112122222122211121121221121211111222122122111222111111111111111111111111111", "positions_angstrom": [[0.12, 2.079, 11.535], [9.69, 7.049, 14.166], [5.498, 1.942, 7.578], [2.956, 7.763, 12.053], [7.571, 9.596, 12.892], [3.718, 7.909, 9.625], [2.575, 6.831, 9.198], [1.843, 5.601, 13.119], [8.62, 5.064, 6.478], [3.021, 6.167, 7.784], [4.118, 1.526, 12.377], [6.149, 5.973, 10.781], [3.864, 8.664, 11.064], [5.93, 5.616, 12.357], [3.685, 7.233, 14.521], [8.692, 0.233, 13.283], [6.509, 6.991, 13.206], [2.45, 4.68, 5.575], [6.457, 4.384, 7.807], [3.416, 8.642, 6.039], [3.221, 0.674, 7.218], [8.121, 6.058, 9.051], [1.993, 8.897, 6.835], [6.089, 3.212, 6.756], [9.562, 9.888, 14.389], [8.752, 9.887, 7.1], [2.376, 6.126, 6.27], [6.188, 8.374, 7.59], [5.011, 3.895, 5.752], [3.798, 1.722, 9.704], [2.848, 6.153, 11.995], [3.175, 1.173, 11.105], [9.232, 0.253, 5.801], [6.831, 8.349, 12.254], [9.61, 8.374, 15.127], [0.744, 7.982, 7.362], [3.233, 3.182, 7.571], [9.786, 8.64, 7.273], [1.131, 7.547, 8.896], [7.53, 5.58, 7.594], [8.826, 3.444, 6.38], [0.48, 1.343, 7.418], [0.002, 1.269, 5.859], [3.533, 9.895, 5.009], [2.468, 5.78, 10.451], [3.462, 3.5, 5.972], [7.404, 2.807, 5.908], [4.726, 8.61, 6.972], [8.807, 0.345, 8.42], [3.287, 2.171, 5.065], [3.103, 3.298, 14.273], [3.953, 1.818, 8.12], [10.429, 3.524, 12.24], [2.821, 0.724, 5.612], [5.383, 8.768, 11.639], [9.991, 2.781, 5.452], [4.291, 5.5, 12.494], [9.069, 2.975, 7.922], [4.041, 8.557, 15.264], [6.768, 6.92, 7.172], [9.789, 1.638, 8.479], [0.836, 6.633, 6.432], [7.155, 6.982, 9.971], [7.237, 9.408, 6.926], [3.154, 10.078, 10.932], [10.192, 2.003, 9.97], [5.603, 5.129, 15.284], [3.229, 7.18, 5.358], [1.272, 0.677, 5.098], [7.902, 7.786, 11.154], [7.762, 1.455, 13.747], [6.374, 8.204, 9.19], [1.317, 5.252, 20.039], [9.311, 5.194, 20.212], [9.228, 0.007, 18.203], [10.402, 5.275, 23.847], [2.344, 5.281, 23.886], [7.912, 3.532, 22.078], [2.806, 1.858, 18.499], [1.196, 0.025, 23.467], [9.471, 3.599, 18.122], [10.439, 3.524, 21.889], [2.346, 8.774, 23.886], [9.277, 7.05, 18.398], [5.146, 5.287, 23.828], [10.636, 0.041, 19.737], [3.777, 8.779, 22.352], [10.756, 3.51, 19.792], [2.778, 5.267, 18.523], [4.059, 8.794, 20.217], [5.148, 1.786, 23.83], [1.306, 8.843, 19.984], [10.438, 7.026, 21.89], [5.187, 7.031, 21.869], [1.339, 1.726, 19.988], [6.93, 3.565, 18.389], [9.03, 5.282, 22.374], [6.615, 8.816, 19.685], [9.029, 1.782, 22.374], [1.197, 7.027, 23.468], [7.915, 7.034, 22.078], [6.437, 0.035, 23.461], [5.146, 8.784, 23.826], [2.756, 8.669, 18.529], [1.198, 3.526, 23.468], [2.658, 0.027, 22.068], [5.186, 3.53, 21.873], [1.517, 0.046, 18.088], [8.155, 5.328, 16.482], [4.075, 5.277, 20.202], [6.439, 3.533, 23.461], [0.535, 4.577, 15.372], [6.748, 6.928, 17.968], [7.586, 5.284, 23.891], [4.048, 1.739, 20.207], [2.661, 3.53, 22.071], [10.402, 8.783, 23.846], [8.167, 8.747, 18.345], [9.279, 1.828, 20.107], [2.348, 1.776, 23.886], [1.589, 7.016, 18.298], [6.439, 7.034, 23.458], [6.574, 5.39, 20.01], [4.07, 7.063, 18.309], [5.422, 7.048, 19.738], [8.044, 5.294, 18.574], [3.15, 1.268, 16.369], [3.778, 1.779, 22.354], [7.589, 1.786, 23.896], [7.911, 0.036, 22.08], [5.461, 3.552, 19.783], [7.586, 8.786, 23.892], [3.777, 5.282, 22.354], [5.464, 0.024, 19.817], [2.658, 7.029, 22.067], [9.029, 8.785, 22.372], [9.268, 8.839, 20.175], [1.609, 3.495, 18.225], [10.641, 1.816, 16.104], [5.185, 0.032, 21.873], [10.406, 1.776, 23.842], [10.437, 0.023, 21.887], [10.72, 7.028, 19.796], [7.97, 1.792, 18.406], [7.986, 2.431, 16.324], [6.804, 6.656, 15.937], [2.987, 9.08, 16.415], [5.484, 8.495, 16.083], [4.132, 3.462, 18.312], [1.712, 1.727, 11.45], [2.917, 5.293, 16.552], [6.973, 3.047, 14.544], [3.586, 5.218, 14.838], [9.735, 3.407, 16.154], [8.868, 3.896, 14.425], [6.597, 1.68, 19.932], [1.223, 0.029, 15.99], [5.071, 0.19, 16.456], [3.524, 1.538, 14.211], [8.267, 8.261, 16.092], [0.389, 8.7, 16.06], [1.925, 0.586, 14.179], [10.371, 5.1, 13.617], [5.366, 1.816, 15.189], [6.674, 0.211, 17.771], [9.768, 0.853, 12.237], [4.361, 10.004, 14.53], [4.141, 0.007, 18.306], [6.57, 4.268, 12.908]]}, "run_times": ["melt and quench of 2 cells with the learned potential PET-MAD, 64 runs (169 atoms): 2,537 to 5,374 s each on 4 vCPUs (AMD EPYC, Intel Xeon).", "r²SCAN relaxation, 128 runs (169 atoms): 93 to 1,081 s each on 16 vCPUs (AMD EPYC, Intel Xeon).", "HSE06 single point, 4 runs (169 atoms): 486 to 819 s each on 16 vCPUs (AMD EPYC, Intel Xeon)."]}